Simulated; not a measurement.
{"material": "amorphous Al₅₀Si₃₉Mg₁₁ oxide", "family": "amorphous high-κ oxides", "design": {"base": "Al", "second": "Si", "second_percent": 39, "third": "Mg", "third_percent": 11, "fourth": null, "fourth_percent": 0, "nitrogen": 0}, "nominal_atomic_percent": {"Al": 18.94, "Mg": 4.17, "O": 62.12, "Si": 14.77}, "method": "One cell of this glass, which learned potentials quenched from the melt and DFT then relaxed. One cell's values scatter about the glass's. Springs kept the hot anions from pairing. So fast a quench leaves more disorder than a real glass has, and the composition may really crystallise or unmix. VASP then calculated the cells in r²SCAN+rVV10 at one k-point, without spin. A learned potential proposes how the ions follow a strain or a field, and directions in which it slides are pinned. That can leave one cell's modulus a fifth too high. The moduli are Voigt's averages, an upper bound. Neighbours are counted within 1.32 times the cation's usual distance to its three nearest anions, and their means are over the cations. The mean bond length averages each kind of bond's median. The formation energy is from the elements' crystals and molecules, with no correction. The electrons' responses are plain r²SCAN's. The spectrum is of independent electrons on a finer mesh, with the empty bands raised by HSE06's shift. Tauc's line is fitted where α is 30,000 to 200,000 per cm, and no gap is given where it ends well below the cells' lowest transitions. The index is at 633 nm, from ε∞ in a finite field, with that spectrum's dispersion.", "check_against_measurements": {"summary": "Against measurements on dense films and bulk glasses of oxides and oxynitrides, this method's mean error, and its root-mean-square error in a change, were: density 1% low and 5% (45 cases); Young's modulus 18% low and 21% (29 cases); index 1% high and 3% (34 cases); dielectric constant κ 3% low and 37% (76 cases); Tauc gap 13% low and 23% (31 cases, and 1 with no value). Over amorphous materials of all sorts, they were 1% high and 2% for 50 bond lengths, and 1% high and 13% for 53 coordination numbers. No formation energy or thermal conductivity was compared.", "properties": {"density": {"bar": "met", "least_change_taken_as_resolved": "12%"}, "Young's modulus": {"bar": "missed, with an error in a change of 21% (23% among films), against a bar of 11% and 64% for predicting no change", "least_change_taken_as_resolved": "26%"}, "refractive index": {"bar": "missed, with an error in a change of 4.1% among films, against a bar of 3.5% and 19% for predicting no change", "least_change_taken_as_resolved": "7%"}, "dielectric constant κ": {"bar": "missed, with an error in a change of 37% (45% among films), against a bar of 15% and 90% for predicting no change", "least_change_taken_as_resolved": "57%"}, "Tauc gap": {"bar": "missed, with an error in a change of 23%, against a bar of 9% and 39% for predicting no change", "least_change_taken_as_resolved": "26%"}, "mean bond length": {"bar": "missed, with an error in a change of 2.7% among films, against a bar of 2% and 22% for predicting no change", "least_change_taken_as_resolved": "4%"}, "mean coordination number": {"bar": "missed, with an error in a change of 13% (15% among films), against a bar of 10% and 69% for predicting no change", "least_change_taken_as_resolved": "17%"}}}, "atoms_in_the_cell": {"Al": 18, "Mg": 4, "O": 61, "Si": 15}, "density_g_per_cm3": 2.879, "youngs_modulus_gpa": 119.157, "mean_coordination": 4.351, "mean_bond_length_angstrom": 1.775, "formation_energy_ev_per_atom": -3.079, "bulk_modulus_gpa": 90.949, "shear_modulus_gpa": 46.486, "failures": [], "structure_from_the_learned_potential": {"cubic_cell_side_angstrom": 10.473, "positions_angstrom": {"Al": [[8.496, 1.365, 7.394], [2.385, 8.251, 6.527], [0.868, 1.748, 6.468], [7.091, 8.158, 0.225], [8.549, 7.837, 2.666], [5.37, 7.209, 7.297], [0.314, 4.477, 6.396], [8.513, 4.099, 8.573], [6.843, 0.917, 0.967], [0.536, 10.073, 8.063], [3.313, 3.307, 5.125], [10.43, 5.074, 2.883], [9.617, 1.41, 10.14], [1.838, 6.117, 4.343], [3.522, 0.354, 7.878], [9.553, 2.065, 4.555], [4.716, 6.289, 10.47], [1.143, 8.49, 3.129]], "Mg": [[3.942, 10.212, 4.774], [8.938, 9.044, 5.158], [1.69, 6.454, 0.724], [9.854, 7.05, 8.129]], "O": [[1.379, 1.811, 2.272], [0.977, 4.358, 1.598], [7.274, 2.139, 6.428], [5.009, 8.823, 4.059], [7.748, 7.528, 4.277], [8.754, 8.367, 6.9], [7.641, 4.937, 4.396], [10.316, 10.088, 9.739], [5.02, 4.38, 10.274], [8.483, 1.281, 0.926], [1.959, 7.735, 4.895], [7.916, 7.966, 9.159], [6.773, 8.295, 2.061], [1.193, 6.59, 2.753], [6.759, 3.879, 8.29], [3.164, 1.715, 4.266], [0.225, 7.318, 9.941], [9.911, 8.619, 3.562], [8.885, 8.546, 1.004], [0.417, 5.141, 4.682], [2.174, 9.947, 3.548], [0.64, 1.242, 4.654], [5.495, 1.943, 0.683], [4.673, 3.812, 2.37], [9.004, 2.372, 8.738], [3.794, 6.155, 1.606], [5.097, 7.992, 10.278], [9.87, 2.854, 6.121], [3.73, 10.183, 9.478], [1.523, 5.572, 7.266], [9.372, 3.392, 3.344], [8.805, 4.84, 10.128], [10.012, 0.499, 6.904], [9.024, 6.04, 2.109], [6.796, 6.347, 0.561], [6.463, 0.211, 2.709], [7.788, 0.025, 8.206], [5.525, 6.16, 8.728], [4.77, 1.491, 7.518], [4.388, 9.631, 1.612], [6.062, 8.757, 7.423], [3.002, 2.953, 0.553], [8.43, 0.606, 4.507], [3.932, 4.435, 7.864], [7.367, 4.133, 1.762], [4.961, 3.274, 5.616], [1.852, 3.234, 6.129], [2.96, 6.126, 9.638], [3.565, 7.047, 7.205], [3.202, 4.959, 4.123], [6.128, 6.299, 6.074], [6.373, 9.975, 0.023], [5.561, 6.08, 3.523], [1.796, 0.886, 7.772], [3.353, 9.696, 6.521], [5.687, 0.763, 5.136], [9.489, 5.107, 7.492], [0.576, 2.323, 10.356], [6.934, 2.511, 3.639], [1.085, 8.773, 1.351], [0.991, 8.494, 7.536]], "Si": [[5.568, 9.188, 2.66], [6.748, 6.291, 4.631], [7.764, 3.814, 3.274], [10.361, 8.678, 0.27], [1.459, 2.889, 1.05], [2.909, 5.733, 8.053], [5.678, 2.019, 6.319], [4.754, 9.551, 0.017], [4.333, 5.308, 2.882], [6.9, 0.989, 4.088], [8.004, 5.356, 0.906], [7.598, 8.94, 7.9], [5.385, 4.542, 8.627], [1.857, 1.042, 3.572], [4.557, 3.186, 0.871]]}}, "structure_relaxed_by_dft": {"cubic_cell_side_angstrom": 10.453, "positions_angstrom": {"Al": [[8.477, 1.356, 7.381], [2.387, 8.236, 6.518], [0.871, 1.751, 6.45], [7.071, 8.145, 0.233], [8.537, 7.826, 2.665], [5.359, 7.195, 7.284], [0.302, 4.47, 6.374], [8.49, 4.094, 8.547], [6.835, 0.911, 0.978], [0.538, 10.058, 8.044], [3.308, 3.313, 5.117], [10.408, 5.067, 2.869], [9.593, 1.41, 10.116], [1.83, 6.111, 4.335], [3.515, 0.367, 7.866], [9.535, 2.05, 4.538], [4.722, 6.274, 0.006], [1.152, 8.478, 3.116]], "Mg": [[3.93, 10.193, 4.765], [8.941, 9.037, 5.148], [1.682, 6.438, 0.712], [9.843, 7.028, 8.099]], "O": [[1.371, 1.806, 2.261], [0.979, 4.352, 1.588], [7.268, 2.126, 6.405], [4.995, 8.791, 4.07], [7.742, 7.516, 4.278], [8.746, 8.35, 6.889], [7.646, 4.92, 4.402], [10.287, 10.074, 9.714], [5.015, 4.367, 10.257], [8.476, 1.281, 0.938], [1.964, 7.728, 4.886], [7.884, 7.94, 9.145], [6.762, 8.265, 2.067], [1.195, 6.586, 2.741], [6.74, 3.857, 8.264], [3.163, 1.722, 4.26], [0.222, 7.306, 9.916], [9.902, 8.608, 3.548], [8.864, 8.529, 1.001], [0.406, 5.138, 4.663], [2.185, 9.926, 3.536], [0.644, 1.231, 4.647], [5.485, 1.926, 0.687], [4.659, 3.796, 2.375], [8.98, 2.371, 8.721], [3.794, 6.142, 1.607], [5.08, 7.977, 10.259], [9.853, 2.852, 6.097], [3.719, 10.174, 9.464], [1.507, 5.57, 7.247], [9.363, 3.376, 3.324], [8.781, 4.829, 10.103], [9.99, 0.502, 6.891], [8.999, 6.03, 2.105], [6.76, 6.332, 0.563], [6.447, 0.2, 2.708], [7.774, 0.024, 8.204], [5.513, 6.146, 8.71], [4.761, 1.509, 7.516], [4.375, 9.604, 1.62], [6.046, 8.747, 7.399], [2.998, 2.943, 0.542], [8.416, 0.591, 4.496], [3.912, 4.419, 7.85], [7.342, 4.121, 1.76], [4.959, 3.282, 5.599], [1.846, 3.239, 6.108], [2.951, 6.11, 9.625], [3.559, 7.033, 7.195], [3.197, 4.959, 4.122], [6.114, 6.272, 6.072], [6.365, 9.951, 0.034], [5.569, 6.06, 3.516], [1.794, 0.894, 7.753], [3.353, 9.683, 6.516], [5.664, 0.761, 5.133], [9.458, 5.099, 7.466], [0.577, 2.317, 10.315], [6.92, 2.501, 3.631], [1.086, 8.777, 1.342], [0.995, 8.48, 7.523]], "Si": [[5.556, 9.155, 2.668], [6.748, 6.274, 4.632], [7.755, 3.803, 3.27], [10.338, 8.67, 0.265], [1.456, 2.882, 1.036], [2.892, 5.721, 8.04], [5.668, 2.025, 6.308], [4.741, 9.535, 0.022], [4.33, 5.296, 2.885], [6.882, 0.981, 4.087], [7.978, 5.345, 0.903], [7.582, 8.919, 7.886], [5.37, 4.529, 8.607], [1.858, 1.042, 3.562], [4.551, 3.176, 0.873]]}}, "run_times": ["melt and quench on the learned potential PET-MAD-S 1.6, 6 runs (97 to 103 atoms): 4,091 to 4,625 s each on 4 vCPUs (AMD EPYC, Intel Xeon).", "r²SCAN+rVV10 relaxation in VASP, 6 runs (97 to 103 atoms): 149 to 355 s each on 16 vCPUs (AMD EPYC, Intel Xeon).", "r²SCAN response to a field in VASP, 4 runs (97 to 103 atoms): 546 to 875 s each on 16 vCPUs (AMD EPYC, Intel Xeon).", "r²SCAN+rVV10 force constants in VASP, 4 runs (97 to 103 atoms): 425 to 705 s each on 16 vCPUs (AMD EPYC).", "r²SCAN+rVV10 elastic constants in VASP, 6 runs (97 to 103 atoms): 556 to 1,052 s each on 16 vCPUs (AMD EPYC, Intel Xeon).", "HSE06 levels in VASP, 4 runs (97 to 103 atoms): 86 to 135 s each on 16 vCPUs (AMD EPYC, Intel Xeon).", "r²SCAN optical spectrum in VASP, 4 runs (97 to 103 atoms): 378 to 632 s each on 16 vCPUs (AMD EPYC, Intel Xeon)."]}